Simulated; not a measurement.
{"formula": "La3Cu4Si4", "space_group": "Immm", "property": "orbital make-up of the electronic states", "method": {"name": "r²SCAN, with Löwdin's projections of the states", "program": "our DFT code", "known_error": "In our tests on 61 crystals, our DFT code and VASP agreed within 0.05 eV on a centre and 1 point on a share nine times in ten, but another choice of orbitals often changes a share by 10 to 60% of itself, and typically moves a centre by 0.1 eV, or by 0.3 for an early metal's d and 0.7 for a metal's p."}, "notes": ["Our DFT code projects the states on free atoms' orbitals, made orthogonal by Löwdin's method, and our own script averages over energy, so counts and shares are approximate.", "A shell's centre is the mean energy of the middle 80% of its filled states, over all its element's atoms, and its marks are the means around their 10% and 90% points. Its count includes its share of the bonds, so a formally empty shell has one too.", "Energies are from the Fermi level, and states are counted down to −12 eV, or −17 for La 5d and Si 3p. A shell may have gaps between its marks, so its centre is a mean and needn't be a level. Weight in a distant band can pull a mark far out, and the centre too.", "Densities of states are of both spins, and are converged to about 5%, except beside narrow peaks and in dips. Those at the Fermi level are averaged over about 0.1 eV, so beside a steep edge they take in its tail.", "The rest of the states lies in shells that aren't named, such as most elements' outer s, or in no orbital, as between the atoms. Most metals' empty p shells aren't projected on, so their neighbours' counts and shares take in part of that weight.", "The d shell of La is wide enough to take in part of the neighbours' states, so its weight in the filled states and at the Fermi level can be too high.", "The f shell of La is empty in the free atom, so its count is mixed in from other states, and its weight in the filled states and at the Fermi level depends much on the projection."], "structure": {"cell": {"a": 4.366, "b": 6.711, "c": 14.359}, "sites": [["La", "2a", 0, 0, 0], ["La", "4j", 0.5, 0, 0.3634], ["Cu", "8l", 0, 0.3176, 0.3389], ["Si", "4h", 0, 0.1775, 0.5], ["Si", "4i", 0, 0, 0.2145]], "relaxed_in": "r²SCAN", "starting_structure": "a guess, made by putting other elements into a known structure and scaling its cell"}, "values": {"filled_shells": {"La 5d": {"electrons_per_atom": 2.4, "centre_eV": -2.54, "lower_mark_eV": -7.3, "upper_mark_eV": -0.4}, "La 4f": {"electrons_per_atom": 0.2, "centre_eV": -1.75, "lower_mark_eV": -4.7, "upper_mark_eV": -0.3}, "Cu 3d": {"electrons_per_atom": 9.7, "centre_eV": -2.95, "lower_mark_eV": -3.7, "upper_mark_eV": -2.0}, "Si 3p": {"electrons_per_atom": 3.2, "centre_eV": -2.36, "lower_mark_eV": -6.3, "upper_mark_eV": -0.5}}, "states_at_the_fermi_level_per_eV_per_atom": 0.29, "mean_states_per_eV_per_atom_in_ranges_from_the_fermi_level": {"−1.5 to 0 eV": 0.69, "−0.3 to 0 eV": 0.38, "0 to 0.3 eV": 0.19, "0 to 1.5 eV": 0.29}, "shares_at_the_fermi_level_percent": {"La 5d": 41, "Si 3p": 33, "Cu 3d": 15, "La 4f": 4, "the rest": 7}, "states_at_the_fermi_level_per_eV_per_atom_of_its_element": {"La 5d": 0.43, "La 4f": 0.046, "Cu 3d": 0.12, "Si 3p": 0.26}}, "ground_state": {"method": "r²SCAN", "program": "our DFT code", "energy_above_hull_meV_per_atom": 93, "magnetic_order": "none"}, "notes_on_the_results": {"notes": ["Within 1.5 eV of the Fermi level the density of states, per eV and atom and averaged over about 0.1 eV, is highest (0.86) at −0.65 eV. Within 1.5 eV of the Fermi level it is lowest (0.14) at +0.30 eV.", "The remaining notes are on the crystal's structure and ground state.", "The crystal lies 93 meV per atom above another structure of this formula, one from Alexandria in space group Immm too but with its atoms arranged differently."]}, "run_times": {"this_property": ["Our DFT code, r²SCAN single point with density of states (11 atoms, 9×9×9 k-mesh, 16×16×16 k-mesh for the density of states): 52 s on 16 vCPUs (AMD EPYC)."]}}